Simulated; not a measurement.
{"material": "Nb(110) on Pt₂Si(101) (ThH₂ structure)", "family": "metal films on ceramics with which they would react", "design": {"metal": "Nb(110)", "substrate": "Pt2Si(101)"}, "interface": "Nb(110) on Pt₂Si(101) (ThH₂ structure)", "metal_structure": "bcc", "model": "A clean film on a clean face, at 0 K. It is strained to a common cell with at least six of its atoms to a layer, and never to a smaller one or a multiple of that, even where the two lattices match, so it usually meets the face at many different sites. The work of adhesion is the work to part them, or twice the metal's surface energy if that is less. The contact angle follows from it by the Young–Dupré equation.", "method": "r²SCAN+rVV10 with PAW at 450 eV, in the DFT code. The learned potential PET-MAD searched for the face's reconstruction and the film's placing, and DFT relaxed the lowest that it found, with the ceramic's lower half held and the film's outer layers rigid. There is no dipole correction. Each material's crystal and surface energy, and an insulator's band edges, were calculated once beforehand, and aren't among this design's timed runs.", "check_against_measurements": {"summary": "This method failed its check. On 45 pairs that would react, changes in the work of adhesion were 1.3 J/m² from those of liquid drops, mostly read at second hand, where 0.45 was allowed and predicting none gives 0.94. Under half of the large changes had the right sign. The drops' works were divided by 0.78, for temperature. A real drop lies on the products of its reaction, while this film lies on the unreacted crystal. The angle was not scored, and the height and any barrier are unchecked.", "properties": {}}, "work_of_adhesion_J_per_m2": 3.95, "work_to_part_J_per_m2": 3.95, "work_to_part_before_sides_relax_J_per_m2": 4.27, "work_to_part_by_PET_MAD_J_per_m2": 3.26, "given_back_as_sides_relax_J_per_m2": {"film": 0.21, "ceramic": 0.11}, "contact_angle_degrees": 54, "metal_surface_energy_J_per_m2": 2.48, "ceramic_surface_energy_mean_of_both_faces_J_per_m2": 1.71, "first_layer_above_highest_ceramic_atom_angstrom": 2.16, "first_layer_to_nearest_ceramic_atom": {"Nb–Pt": {"least_angstrom": 2.56, "mean_angstrom": 2.74, "film_atoms": 11, "film_atoms_near_the_least": 9, "near_means_within_angstrom": 0.35}, "Nb–Si": {"least_angstrom": 2.79, "mean_angstrom": 3.08, "film_atoms": 11, "film_atoms_near_the_least": 9, "near_means_within_angstrom": 0.35}}, "in_the_top_angstrom_of_a_cell_of_the_bare_face": "1 Pt and 1 Si", "area_angstrom2": 84.0, "film_principal_strains": [0.0146, -0.0196], "angle_as_laid_between_film_shortest_in_plane_bond_and_face_shortest_repeat_degrees": 42.1, "k_mesh": [4, 2, 1], "crystals": ["Pt₂Si is indexed in I4/mmm, with a = 3.935 Å, c = 5.933 Å, as DFT relaxed it. It started from the Crystallography Open Database's entry 1539010, which PET-MAD relaxed first."], "structure_relaxed_by_PET_MAD": {"cell_angstrom": [[-6.231, 3.444, 0.0], [-5.71, -10.331, 0.0], [0.0, 0.0, 28.193]], "elements": ["Pt", "Pt", "Pt", "Pt", "Pt", "Pt", "Si", "Si", "Si", "Si", "Si", "Si", "Pt", "Pt", "Pt", "Pt", "Pt", "Pt", "Pt", "Pt", "Pt", "Pt", "Pt", "Pt", "Si", "Si", "Si", "Si", "Si", "Si", "Pt", "Pt", "Pt", "Pt", "Pt", "Pt", "Pt", "Pt", "Pt", "Pt", "Pt", "Pt", "Si", "Si", "Si", "Si", "Si", "Si", "Pt", "Pt", "Pt", "Pt", "Pt", "Pt", "Nb", "Nb", "Nb", "Nb", "Nb", "Nb", "Nb", "Nb", "Nb", "Nb", "Nb", "Nb", "Nb", "Nb", "Nb", "Nb", "Nb", "Nb", "Nb", "Nb", "Nb", "Nb", "Nb", "Nb", "Nb", "Nb", "Nb", "Nb", "Nb", "Nb", "Nb", "Nb", "Nb", "Nb", "Nb", "Nb", "Nb", "Nb", "Nb", "Nb", "Nb", "Nb", "Nb", "Nb"], "positions_angstrom": [[-4.472, -4.274, 5.5], [-8.539, -4.274, 5.5], [-2.569, -0.83, 5.5], [-6.636, -0.83, 5.5], [-6.375, -7.718, 5.5], [-4.732, 2.613, 5.5], [-6.475, -5.414, 6.004], [-10.542, -5.414, 6.004], [-4.572, -1.97, 6.004], [-8.638, -1.97, 6.004], [-2.668, 1.473, 6.004], [-6.735, 1.473, 6.004], [-4.374, -6.575, 6.941], [-8.441, -6.575, 6.941], [-2.471, -3.131, 6.941], [-6.538, -3.131, 6.941], [-0.567, 0.312, 6.941], [-4.634, 0.312, 6.941], [-6.407, -5.451, 8.523], [-10.474, -5.451, 8.523], [-4.504, -2.007, 8.523], [-8.571, -2.007, 8.523], [-2.601, 1.436, 8.523], [-6.668, 1.436, 8.523], [-4.328, -6.599, 9.353], [-8.394, -6.599, 9.353], [-2.424, -3.156, 9.353], [-6.491, -3.156, 9.353], [-0.521, 0.288, 9.353], [-4.588, 0.288, 9.353], [-4.433, -4.281, 10.167], [-8.49, -4.309, 10.183], [-2.528, -0.841, 10.208], [-6.594, -0.846, 10.219], [-6.334, -7.743, 10.176], [-4.676, 2.569, 10.191], [-4.302, -6.605, 11.726], [-8.383, -6.618, 11.776], [-2.425, -3.123, 11.79], [-6.532, -3.158, 11.785], [-0.47, 0.281, 11.757], [-4.586, 0.262, 11.833], [-4.434, -4.289, 12.612], [-8.416, -4.334, 12.773], [-2.548, -0.85, 12.749], [-6.592, -0.855, 12.866], [-6.251, -7.771, 12.636], [-4.625, 2.572, 12.725], [-6.369, -5.508, 13.392], [-10.425, -5.416, 13.419], [-4.569, -2.067, 13.451], [-8.662, -1.992, 13.361], [-2.526, 1.436, 13.425], [-6.677, 1.508, 13.391], [-12.945, 0.822, 15.41], [-11.072, -1.229, 15.501], [-9.561, -3.54, 15.477], [-14.168, -2.224, 15.554], [-12.363, -4.348, 15.468], [-10.684, -6.752, 15.681], [-15.052, -5.325, 15.906], [-13.259, -7.46, 15.632], [-11.41, -9.89, 15.643], [-15.771, -8.46, 15.874], [-8.302, -0.291, 15.476], [-6.24, -1.051, 17.948], [-10.698, 0.206, 17.952], [-8.955, -1.948, 17.881], [-13.483, -0.658, 17.865], [-11.733, -2.835, 17.868], [-10.023, -5.011, 17.923], [-14.499, -3.725, 18.024], [-12.73, -5.94, 17.994], [-11.031, -8.18, 18.043], [-15.441, -6.943, 18.114], [-13.647, -9.18, 17.993], [-12.976, 0.894, 20.362], [-11.229, -1.298, 20.362], [-9.482, -3.489, 20.362], [-13.966, -2.237, 20.362], [-12.22, -4.428, 20.362], [-10.473, -6.62, 20.362], [-14.957, -5.368, 20.362], [-13.21, -7.559, 20.362], [-11.464, -9.75, 20.362], [-15.948, -8.498, 20.362], [-8.492, -0.359, 20.362], [-6.25, -0.985, 22.693], [-10.734, 0.267, 22.693], [-8.987, -1.924, 22.693], [-13.471, -0.672, 22.693], [-11.724, -2.863, 22.693], [-9.978, -5.054, 22.693], [-14.462, -3.802, 22.693], [-12.715, -5.994, 22.693], [-10.968, -8.185, 22.693], [-15.452, -6.933, 22.693], [-13.706, -9.124, 22.693]]}, "structure_relaxed_by_DFT": {"cell_angstrom": [[-6.231, 3.444, 0.0], [-5.71, -10.331, 0.0], [0.0, 0.0, 28.193]], "elements": ["Pt", "Pt", "Pt", "Pt", "Pt", "Pt", "Si", "Si", "Si", "Si", "Si", "Si", "Pt", "Pt", "Pt", "Pt", "Pt", "Pt", "Pt", "Pt", "Pt", "Pt", "Pt", "Pt", "Si", "Si", "Si", "Si", "Si", "Si", "Pt", "Pt", "Pt", "Pt", "Pt", "Pt", "Pt", "Pt", "Pt", "Pt", "Pt", "Pt", "Si", "Si", "Si", "Si", "Si", "Si", "Pt", "Pt", "Pt", "Pt", "Pt", "Pt", "Nb", "Nb", "Nb", "Nb", "Nb", "Nb", "Nb", "Nb", "Nb", "Nb", "Nb", "Nb", "Nb", "Nb", "Nb", "Nb", "Nb", "Nb", "Nb", "Nb", "Nb", "Nb", "Nb", "Nb", "Nb", "Nb", "Nb", "Nb", "Nb", "Nb", "Nb", "Nb", "Nb", "Nb", "Nb", "Nb", "Nb", "Nb", "Nb", "Nb", "Nb", "Nb", "Nb", "Nb"], "positions_angstrom": [[-4.472, -4.274, 5.5], [-8.539, -4.274, 5.5], [-2.569, -0.83, 5.5], [-6.636, -0.83, 5.5], [-6.375, -7.718, 5.5], [-4.732, 2.613, 5.5], [-6.475, -5.414, 6.004], [-10.542, -5.414, 6.004], [-4.572, -1.97, 6.004], [-8.638, -1.97, 6.004], [-2.668, 1.473, 6.004], [-6.735, 1.473, 6.004], [-4.374, -6.575, 6.941], [-8.441, -6.575, 6.941], [-2.471, -3.131, 6.941], [-6.538, -3.131, 6.941], [-0.567, 0.312, 6.941], [-4.634, 0.312, 6.941], [-6.407, -5.451, 8.523], [-10.474, -5.451, 8.523], [-4.504, -2.007, 8.523], [-8.571, -2.007, 8.523], [-2.601, 1.436, 8.523], [-6.668, 1.436, 8.523], [-4.328, -6.599, 9.353], [-8.394, -6.599, 9.353], [-2.424, -3.156, 9.353], [-6.491, -3.156, 9.353], [-0.521, 0.288, 9.353], [-4.588, 0.288, 9.353], [-4.43, -4.292, 10.15], [-8.486, -4.313, 10.188], [-2.518, -0.85, 10.202], [-6.588, -0.85, 10.22], [-6.328, -7.75, 10.16], [-4.666, 2.563, 10.19], [-4.294, -6.628, 11.72], [-8.367, -6.613, 11.765], [-2.43, -3.149, 11.765], [-6.519, -3.171, 11.767], [-0.454, 0.265, 11.747], [-4.575, 0.247, 11.811], [-4.417, -4.322, 12.594], [-8.372, -4.344, 12.826], [-2.536, -0.896, 12.774], [-6.58, -0.88, 12.885], [-6.252, -7.788, 12.622], [-4.593, 2.542, 12.756], [-6.329, -5.525, 13.348], [-10.411, -5.439, 13.342], [-4.556, -2.098, 13.379], [-8.647, -2.011, 13.309], [-2.507, 1.399, 13.324], [-6.67, 1.475, 13.306], [-12.909, 0.844, 15.399], [-11.044, -1.26, 15.468], [-9.559, -3.525, 15.419], [-14.181, -2.196, 15.497], [-12.358, -4.357, 15.405], [-10.692, -6.72, 15.612], [-15.051, -5.286, 15.799], [-13.254, -7.455, 15.549], [-11.374, -9.874, 15.57], [-15.731, -8.474, 15.773], [-8.274, -0.291, 15.41], [-6.21, -1.053, 17.868], [-10.674, 0.215, 17.864], [-8.95, -1.939, 17.807], [-13.477, -0.656, 17.778], [-11.743, -2.826, 17.799], [-10.031, -5.002, 17.848], [-14.523, -3.717, 17.924], [-12.747, -5.922, 17.905], [-11.025, -8.187, 17.943], [-15.433, -6.933, 17.988], [-13.64, -9.157, 17.906], [-12.978, 0.897, 20.212], [-11.231, -1.294, 20.212], [-9.484, -3.486, 20.212], [-13.969, -2.233, 20.212], [-12.222, -4.425, 20.212], [-10.475, -6.616, 20.212], [-14.959, -5.364, 20.212], [-13.213, -7.555, 20.212], [-11.466, -9.747, 20.212], [-15.95, -8.494, 20.212], [-8.494, -0.355, 20.212], [-6.252, -0.981, 22.543], [-10.736, 0.271, 22.543], [-8.989, -1.92, 22.543], [-13.473, -0.668, 22.543], [-11.727, -2.859, 22.543], [-9.98, -5.051, 22.543], [-14.464, -3.799, 22.543], [-12.717, -5.99, 22.543], [-10.971, -8.181, 22.543], [-15.455, -6.929, 22.543], [-13.708, -9.121, 22.543]]}, "notes_on_the_results": {"warnings": ["The ceramic itself would cleave for less than the work of adhesion, at 3.42 J/m².", "By PET-MAD's energies of known phases, these two would react, by 0.36 eV an atom. This is their contact before any new phase has grown."]}, "run_times": ["search of a film's placings with PET-MAD (98 atoms): 51 s on 16 vCPUs (AMD EPYC).", "r²SCAN+rVV10 relaxation of a slab, 5 runs (44 to 98 atoms): 35 to 330 s each on 16 vCPUs (Intel Xeon)."]}